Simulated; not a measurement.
{"formula": "Ca2Au3Ga", "space_group": "Cm", "property": "electric field gradients and quadrupole couplings", "method": {"name": "r²SCAN", "program": "our DFT code", "known_error": "These runs use's own PAW data, which differ from the ground state's."}, "notes": ["The gradients are for atoms at rest. Vzz is the tensor's principal value of largest size. A coupling is the size of eQVzz/h, for the isotope's tabulated quadrupole moment Q (Stone, IAEA, INDC(NDS)-0833, 2021). A site's number counts its element's sites in the structure's order.", "Spin–orbit coupling is left out, which can move the gradients at and beside Au. In our tests it moved some heavy elements' by next to nothing, and Bi's in Bi₂Se₃ by over half."], "caution": "Some of these results are doubtful; see the notes after them.", "values": {"sites": {"Ca1": {"Vzz_1e21_V_per_m2": -0.65, "asymmetry": 0.88, "isotope": "43Ca", "quadrupole_coupling_size_MHz": 0.64, "highest_NQR_line_MHz": 0.126}, "Ca2": {"Vzz_1e21_V_per_m2": -0.29, "asymmetry": 0.45, "isotope": "43Ca", "quadrupole_coupling_size_MHz": 0.282, "highest_NQR_line_MHz": 0.059}, "Au1": {"Vzz_1e21_V_per_m2": 23.0, "asymmetry": 0.71, "Vzz_axis": "at 88° to its shortest bond (to Ga)", "isotope": "197Au", "quadrupole_coupling_size_MHz": 305, "highest_NQR_line_MHz": 165}, "Au2": {"Vzz_1e21_V_per_m2": 18.7, "asymmetry": 0.85, "Vzz_axis": "at 89° to its shortest bond (to Ga)", "isotope": "197Au", "quadrupole_coupling_size_MHz": 248, "highest_NQR_line_MHz": 138}, "Au3": {"Vzz_1e21_V_per_m2": 12.0, "asymmetry": 0.3, "Vzz_axis": "at 29° to its shortest bond (to Ga)", "isotope": "197Au", "quadrupole_coupling_size_MHz": 159, "highest_NQR_line_MHz": 80.6}, "Ga": {"Vzz_1e21_V_per_m2": 6.0, "asymmetry": 0.15, "isotope": "69Ga", "quadrupole_coupling_size_MHz": 24.8, "highest_NQR_line_MHz": 12.4}}}, "structure": {"cell": {"a": 10.627, "b": 4.567, "c": 7.194, "beta": 131.55}, "sites": [["Ca", "2a", 0, 0, 0], ["Ca", "2a", 0.0962, 0, 0.6052], ["Au", "2a", 0.3694, 0, 0.5753], ["Au", "2a", 0.411, 0, 0.1948], ["Au", "2a", 0.7079, 0, 0.0166], ["Ga", "2a", 0.7224, 0, 0.4043]], "relaxed_in": "r²SCAN", "starting_structure": "a guess, made by putting other elements into another crystal's structure, and relaxing or resizing it with learned potentials"}, "ground_state": {"method": "r²SCAN", "program": "our DFT code", "energy_above_hull_meV_per_atom": 2, "magnetic_order": "none"}, "notes_on_the_results": {"notes": ["By Löwdin's projections in our DFT code, Au1's d orbitals hold 9.65 electrons, and dxy + dx²−y² − (dxz + dyz)/2 − dz² is −0.05, with z along the axis of Vzz; Au2's d orbitals hold 9.69 electrons, and dxy + dx²−y² − (dxz + dyz)/2 − dz² is −0.04, with z along the axis of Vzz; Au3's d orbitals hold 9.69 electrons, and dxy + dx²−y² − (dxz + dyz)/2 − dz² is +0.02, with z along the axis of Vzz. These counts move charge from anions to cations, so they compare only between sites with like neighbours, and to about 0.03 electron. A positive imbalance makes Vzz more positive, but uneven p orbitals, which aren't counted, often outweigh it.", "The gradient at Au1, Au2 and Au3 is less sure than the known error says. Those of linear gold(I) were 11 to 38% too small, and those of square-planar gold(III) up to 1.9 mm/s off, most of all where the measured one is near zero.", "At Ca1, Ca2 and Ga, a coarser mesh of k-points may change the gradient by up to a quarter, or by 0.04 × 10²¹ V/m² where it is small.", "Where the asymmetry is near 1, Vzz's sign and axis say little.", "The remaining notes are on the crystal's structure and ground state.", "An estimate puts this formula's other structure higher. It rests on a stored DFT result in VASP's r²SCAN, shifted by a fit to the scale of our DFT code's r²SCAN. Only the shift depends on a structure that a learned potential relaxed."]}, "run_times": {"this_property": ["Our DFT code, r²SCAN single point with electric field gradients (6 atoms, 3,240 k-points): 2.0 min on 16 vCPUs (Intel Xeon).", "Our DFT code, r²SCAN single point with electric field gradients on a coarser k-mesh as a check (6 atoms, 1,440 k-points): 2.1 min on 4 vCPUs (Intel Xeon).", "Our DFT code, r²SCAN single point (6 atoms, 756 k-points): 49 s on 4 vCPUs (AMD EPYC).", "Together these used 43 vCPU-minutes."]}}